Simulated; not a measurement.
{"formula": "AuSe", "space_group": "C2/m", "property": "relaxed structure and ground state", "method": {"name": "HSEsol", "program": "dft", "in_general": "The crystal is relaxed with density functional theory in a plane-wave PAW code, using HSEsol, a hybrid of PBEsol with a quarter of exact exchange at short range, with spin. DFT starts from a learned potential's guess (PET-MAD or PET-OMat) where that lies near the starting structure, and from the starting structure too where the guess goes far. A few collinear magnetic orders are tried wherever a moment survives, and the relaxation keeps the starting symmetry unless such an order lowers it. All this is at 0 K, for perfectly ordered crystals, without zero-point energy, spin–orbit coupling, a Hubbard U or long-range dispersion forces. Here r²SCAN relaxes each crystal first and searches its magnetic orders. HSEsol then relaxes it again on a coarser k-mesh, and its energy is corrected to the usual mesh by the change that r²SCAN shows between the two. In HSE06, where we tested it, that leaves an error of about 2 meV per atom in an insulator, and up to 20 in a metal. Where both functionals give a crystal no moments and a gap of over 0.15 eV, and r²SCAN shows that the coarser mesh displaces its structure, that is corrected in the same way.", "caveats": ["HSEsol keeps HSE06's screening length, which HSE06's authors chose partly by its agreement with 13 solids' measured band gaps, and this crystal may have been among them.", "Another known form has the same space group, so a measurement may be of that."]}, "structure": {"cell": {"a": 8.628, "b": 3.661, "c": 6.283, "beta": 105.44}, "sites": [["Au", "2a", 0, 0, 0], ["Au", "2d", 0, 0.5, 0.5], ["Se", "4i", 0.1513, 0, 0.7278]], "relaxed_in": "HSEsol", "starting_structure": "a measured one from the Crystallography Open Database", "before_relaxation": {"space_group": "C2/m", "cell": {"a": 8.355, "b": 3.663, "c": 6.262, "beta": 106.03}, "sites": [["Au", "2a", 0, 0, 0], ["Au", "2d", 0, 0.5, 0.5], ["Se", "4i", 0.162, 0, 0.732]]}}, "values": {"volume_Å3_per_atom": 23.91, "density_g_per_cm3": 9.58, "formation_energy_eV_per_atom": -0.091, "band_gap_eV": 0.32, "least_direct_gap_eV": 1.59, "magnetic_order": "none"}, "measured": ["Measured at an unlisted temperature: a = 8.355 Å, b = 3.663 Å, c = 6.262 Å and β = 106.03° (Rabenau and Schulz, Journal of the Less Common Metals, 1976; COD 1510294). The relaxed volume is 3.9% larger. In the measured cell, the relaxed fractional coordinates put every atom within 0.09 Å of its measured place."], "notes_on_the_results": {"notes": ["Relaxed AuSe: space group C2/m, 4 atoms in the primitive cell, 23.91 Å³ per atom, 9.58 g/cm³", "Neighbours: Au1 has 2 Se at 2.41 Å (180° apart) [4 more Se at 3.55 Å]. Au2 has 4 Se at 2.47 Å [AuSe₄ square, angles 84 to 96°]. Se has 3 Au (1 at 2.41 and 2 at 2.47 Å). The shortest Au–Au distance is 3.64 Å.", "The strongest bonds, judged by their lengths, form layers, and the shortest contact between those is Au–Se at 3.55 Å.", "Formation energy: −0.091 eV per atom, from fcc Au (space group Fm-3m) and trigonal Se (space group P3_121).", "Magnetism: no moments.", "r²SCAN had relaxed the crystal to 25.08 Å³ per atom.", "Band gap (HSEsol): 0.32 eV, indirect, from a point near k = (0.83, 0, −0.38) to a point near k = (0.97, 0.29, 0.02). The least direct gap is 1.59 eV, at a point near k = (0.9, 0.27, 0.08). On this structure r²SCAN's gap is 0.13 eV, and its least direct gap is 1.17 eV. Here k is in the reciprocal axes of the conventional cell."]}, "run_times": {"this_calculation": ["r²SCAN single point, 4 runs (4 atoms): from 5 s (98 k-points, spin-polarised) to 9 s (400 k-points) on 4 vCPUs (AMD EPYC), summing to 28 s.", "r²SCAN relaxation (4 atoms, 192 k-points, 8 steps): 11 s on 4 vCPUs (AMD EPYC).", "r²SCAN relaxation (4 atoms, 400 k-points, 2 steps): 3 s on 16 vCPUs (AMD EPYC).", "HSEsol relaxation (4 atoms, 100 k-points, 7 steps): 1.8 min on 16 vCPUs (AMD EPYC).", "r²SCAN single point with band energies, 4 runs (4 atoms, 240 k-points): from 6 s (bands at 15 k-points) to 15 s (bands at 370 k-points) on 4 vCPUs (AMD EPYC), summing to 35 s.", "HSEsol single point with band energies (4 atoms, 192 k-points, bands at 7 k-points): 94 s on 16 vCPUs (Intel Xeon).", "Together these used 60 vCPU-minutes."]}}